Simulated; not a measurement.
{"formula": "CsMn(CN)3", "space_group": "Fm-3m", "property": "infrared spectrum", "method": {"name": "r²SCAN+U (U = 1.7 eV on Mn), from the harmonic vibrations at Γ and the Born charges, with those charges from Berry phases, and with the electronic permittivity in HSE06", "program": "dft", "known_error": "In our tests of r²SCAN on 200 measured infrared and Raman lines of 41 crystals, half of the frequencies were within 1.6% and nine in ten within 7%, soft ones worst, but no intensity was compared with a measurement; none of those tests was on a magnet or was in r²SCAN+U."}, "notes": ["By symmetry, the optical modes are 7Ag + 4B1g + 5B2g + 5B3g, seen in Raman spectra alone; 6B1u + 8B2u + 8B3u, seen in infrared spectra alone; and 2Au, seen in neither.", "Only a few kinds of bond are examined in naming a mode's motion, so it may also stretch others.", "The magnetic order has less symmetry than the atoms, and the modes are averaged over its domains, so any splitting that it causes is left out.", "The lines are at their harmonic, transverse frequencies. Stability away from Γ wasn't calculated. Intensities are areas, averaged over directions and for a mole of the formula as it's written. A relative one has the largest as 100, and is null where symmetry forbids the line. Brackets give the direction of the field that is absorbed. Only the main shares of the kinetic energy are given.", "HSE06, or a U, can also open a gap in a crystal that is really a metal, and an insulator's response then doesn't apply to it.", "The remaining notes are on the crystal's structure and ground state.", "Without a U, r²SCAN can turn an insulating salt or complex with moments into a metal.", "r²SCAN can give a metal moments that are too large, or that the real one lacks, and can choose the wrong order."], "caution": "Some of these results are doubtful; see the notes after them.", "structure": {"cell": {"a": 10.053}, "sites": [["Cs", "8c", 0.25, 0.25, 0.25], ["Mn", "4a", 0, 0, 0], ["Mn", "4b", 0.5, 0.5, 0.5], ["C", "24e", 0.1902, 0, 0], ["N", "24e", 0.3071, 0, 0]], "relaxed_in": "r²SCAN", "starting_structure": "a calculated one from the Materials Project"}, "values": {"infrared_active_lines": 22, "strongest_line_cm-1": 2034, "its_intensity_km_per_mol": 3848, "total_intensity_km_per_mol": 11848, "highest_polar_longitudinal_frequency_cm-1": 2111, "lines": [{"frequency_cm-1": 48, "symmetry": "B3g", "relative_intensity": null, "raman_active": true, "kinetic_energy": "Cs 100%"}, {"frequency_cm-1": 48, "symmetry": "Ag", "relative_intensity": null, "raman_active": true, "kinetic_energy": "Cs 100%"}, {"frequency_cm-1": 49, "symmetry": "B2g", "relative_intensity": null, "raman_active": true, "kinetic_energy": "Cs 100%"}, {"frequency_cm-1": 60, "symmetry": "B2u (∥ b)", "relative_intensity": 0, "raman_active": false, "kinetic_energy": "Cs 50%, Mn 21%, N 16%"}, {"frequency_cm-1": 61, "symmetry": "B1u (∥ c)", "relative_intensity": 0, "raman_active": false, "kinetic_energy": "Cs 50%, Mn 21%, N 16%"}, {"frequency_cm-1": 61, "symmetry": "B3u (∥ a)", "relative_intensity": 0, "raman_active": false, "kinetic_energy": "Cs 50%, Mn 22%, N 16%"}, {"frequency_cm-1": 86, "symmetry": "B1g", "relative_intensity": null, "raman_active": true, "kinetic_energy": "N 73%, C 27%", "motion": "shifts CN groups"}, {"frequency_cm-1": 88, "symmetry": "B3g", "relative_intensity": null, "raman_active": true, "kinetic_energy": "N 72%, C 28%", "motion": "shifts CN groups"}, {"frequency_cm-1": 90, "symmetry": "B2g", "relative_intensity": null, "raman_active": true, "kinetic_energy": "N 72%, C 28%", "motion": "shifts CN groups"}, {"frequency_cm-1": 239, "symmetry": "B2u (∥ b)", "relative_intensity": 0, "raman_active": false, "kinetic_energy": "N 81%, C 19%", "motion": "shifts CN groups"}, {"frequency_cm-1": 252, "symmetry": "B3u (∥ a)", "relative_intensity": 6, "raman_active": false, "kinetic_energy": "Mn 48%, N 41%"}, {"frequency_cm-1": 256, "symmetry": "B3u (∥ a)", "relative_intensity": 0, "raman_active": false, "kinetic_energy": "N 64%, Mn 22%", "motion": "shifts CN groups"}, {"frequency_cm-1": 258, "symmetry": "Au", "relative_intensity": null, "raman_active": false, "kinetic_energy": "N 80%, C 20%", "motion": "shifts CN groups"}, {"frequency_cm-1": 260, "symmetry": "B1u (∥ c)", "relative_intensity": 3, "raman_active": false, "kinetic_energy": "Mn 66%, N 28%"}, {"frequency_cm-1": 261, "symmetry": "B2u (∥ b)", "relative_intensity": 5, "raman_active": false, "kinetic_energy": "Mn 70%, N 24%"}, {"frequency_cm-1": 303, "symmetry": "B3g", "relative_intensity": null, "raman_active": true, "kinetic_energy": "N 82%, C 18%", "motion": "shifts CN groups"}, {"frequency_cm-1": 308, "symmetry": "Ag", "relative_intensity": null, "raman_active": true, "kinetic_energy": "N 82%, C 18%", "motion": "shifts CN groups"}, {"frequency_cm-1": 309, "symmetry": "B2g", "relative_intensity": null, "raman_active": true, "kinetic_energy": "N 82%, C 18%", "motion": "shifts CN groups"}, {"frequency_cm-1": 335, "symmetry": "B2u (∥ b)", "relative_intensity": 5, "raman_active": false, "kinetic_energy": "N 50%, Mn 33%, C 16%", "motion": "shifts CN groups"}, {"frequency_cm-1": 356, "symmetry": "B3u (∥ a)", "relative_intensity": 4, "raman_active": false, "kinetic_energy": "N 49%, Mn 30%, C 21%", "motion": "shifts CN groups"}, {"frequency_cm-1": 358, "symmetry": "B1u (∥ c)", "relative_intensity": 2, "raman_active": false, "kinetic_energy": "N 47%, Mn 33%, C 21%", "motion": "shifts CN groups"}, {"frequency_cm-1": 360, "symmetry": "B2g", "relative_intensity": null, "raman_active": true, "kinetic_energy": "C 72%, N 28%", "motion": "turns CN groups"}, {"frequency_cm-1": 361, "symmetry": "B1g", "relative_intensity": null, "raman_active": true, "kinetic_energy": "C 73%, N 27%", "motion": "turns CN groups"}, {"frequency_cm-1": 361, "symmetry": "B3g", "relative_intensity": null, "raman_active": true, "kinetic_energy": "C 72%, N 28%", "motion": "turns CN groups"}, {"frequency_cm-1": 502, "symmetry": "Au", "relative_intensity": null, "raman_active": false, "kinetic_energy": "C 80%, N 20%", "motion": "turns CN groups"}, {"frequency_cm-1": 504, "symmetry": "B2u (∥ b)", "relative_intensity": 0, "raman_active": false, "kinetic_energy": "C 81%, N 19%", "motion": "turns CN groups"}, {"frequency_cm-1": 507, "symmetry": "B3u (∥ a)", "relative_intensity": 0, "raman_active": false, "kinetic_energy": "C 79%, N 21%", "motion": "turns CN groups"}, {"frequency_cm-1": 514, "symmetry": "Ag", "relative_intensity": null, "raman_active": true, "kinetic_energy": "N 53%, C 47%", "motion": "shifts CN groups"}, {"frequency_cm-1": 528, "symmetry": "B1u (∥ c)", "relative_intensity": 2, "raman_active": false, "kinetic_energy": "C 42%, N 36%, Mn 23%", "motion": "stretches Mn–N"}, {"frequency_cm-1": 529, "symmetry": "B2g", "relative_intensity": null, "raman_active": true, "kinetic_energy": "C 82%, N 18%", "motion": "turns CN groups"}, {"frequency_cm-1": 530, "symmetry": "B1g", "relative_intensity": null, "raman_active": true, "kinetic_energy": "N 54%, C 46%", "motion": "shifts CN groups"}, {"frequency_cm-1": 535, "symmetry": "Ag", "relative_intensity": null, "raman_active": true, "kinetic_energy": "C 70%, N 30%", "motion": "turns CN groups"}, {"frequency_cm-1": 535, "symmetry": "B2u (∥ b)", "relative_intensity": 4, "raman_active": false, "kinetic_energy": "C 50%, N 34%, Mn 16%"}, {"frequency_cm-1": 536, "symmetry": "B3g", "relative_intensity": null, "raman_active": true, "kinetic_energy": "C 82%, N 18%", "motion": "turns CN groups"}, {"frequency_cm-1": 538, "symmetry": "Ag", "relative_intensity": null, "raman_active": true, "kinetic_energy": "C 58%, N 42%", "motion": "shifts CN groups"}, {"frequency_cm-1": 542, "symmetry": "B3u (∥ a)", "relative_intensity": 5, "raman_active": false, "kinetic_energy": "C 47%, N 34%, Mn 19%"}, {"frequency_cm-1": 613, "symmetry": "B1u (∥ c)", "relative_intensity": 4, "raman_active": false, "kinetic_energy": "C 53%, Mn 36%"}, {"frequency_cm-1": 618, "symmetry": "B3u (∥ a)", "relative_intensity": 4, "raman_active": false, "kinetic_energy": "C 48%, Mn 39%"}, {"frequency_cm-1": 622, "symmetry": "B2u (∥ b)", "relative_intensity": 4, "raman_active": false, "kinetic_energy": "C 49%, Mn 38%"}, {"frequency_cm-1": 2008, "symmetry": "B1g", "relative_intensity": null, "raman_active": true, "kinetic_energy": "C 54%, N 46%", "motion": "stretches C–N"}, {"frequency_cm-1": 2034, "symmetry": "B3u (∥ a)", "relative_intensity": 100, "raman_active": false, "kinetic_energy": "C 53%, N 47%", "motion": "stretches C–N"}, {"frequency_cm-1": 2037, "symmetry": "B2u (∥ b)", "relative_intensity": 94, "raman_active": false, "kinetic_energy": "C 53%, N 47%", "motion": "stretches C–N"}, {"frequency_cm-1": 2057, "symmetry": "B1u (∥ c)", "relative_intensity": 63, "raman_active": false, "kinetic_energy": "C 53%, N 47%", "motion": "stretches C–N"}, {"frequency_cm-1": 2069, "symmetry": "Ag", "relative_intensity": null, "raman_active": true, "kinetic_energy": "C 53%, N 47%", "motion": "stretches C–N"}, {"frequency_cm-1": 2150, "symmetry": "Ag", "relative_intensity": null, "raman_active": true, "kinetic_energy": "C 53%, N 47%", "motion": "stretches C–N"}]}, "ground_state": {"method": "r²SCAN", "program": "dft", "energy_above_hull_meV_per_atom": 95, "magnetic_order": "ferromagnetic"}, "notes_on_the_results": {"notes": ["In r²SCAN the gap is under 0.3 eV, so the crystal was relaxed again in r²SCAN+U, with a U of 1.7 eV on Mn. These results are for that crystal, and the structure that is given is the one from which it began. The new cell is 1.2% larger, with the space group Immm, and its gap on the k-mesh is 0.77 eV. Any axes, sites and symmetries in these results are that group's. In our tests HSE06's electronic permittivity was 5% below the measured one in MnO, and 7 to 25% below PBEsol+U's in four oxides.", "The second strongest line, at 2037 cm⁻¹, is 94% as strong as the strongest, so a small error could make them change places.", "The Born charges, as means over directions and each element's atoms, are 1.35 for Cs, −0.33 for Mn, 1.76 for C and −2.10 for N. A line's dipole needn't follow from the mean Born charges, since their principal values run from −5.90 to 5.49 for Mn, from 0.32 to 4.78 for C and from −5.27 to −0.48 for N. A flat surface's strongest phonon polariton, at which the permittivity is −1, lies at 2098 cm⁻¹.", "The crystal has no gap in r²SCAN, and a separate run found one of 1.53 eV in HSE06."]}, "run_times": {"this_property": ["r²SCAN+U single point, 6 runs (16 atoms, spin-polarised): from 8 s (3×3×3 k-mesh, light settings) to 34 s (75 k-points) on 4 vCPUs (Intel Xeon), summing to 1.9 min.", "r²SCAN+U single point (16 atoms, 192 k-points, spin-polarised): 19 s on 16 vCPUs (AMD EPYC).", "r²SCAN+U search for the lowest filling of the orbitals, 3 runs (16 atoms, 2×2×2 k-mesh, spin-polarised, light settings): 14 s to 4.2 min each on 4 vCPUs (Intel Xeon), summing to 8.6 min.", "r²SCAN+U relaxation, 3 runs (16 atoms, spin-polarised): from 24 s (144 k-points, 2 steps) to 47 s (75 k-points, 8 steps) on 16 vCPUs (Intel Xeon), summing to 98 s.", "r²SCAN+U single point with band energies, 2 runs (16 atoms, 144 k-points, spin-polarised): 8 s (bands at 26 k-points) and 23 s (bands at 147 k-points) on 16 vCPUs.", "r²SCAN+U finite-difference Γ-point phonons with their ground state, 2 runs (16 atoms, spin-polarised): 12 min (96 k-points) and 52 min (7×7×7 k-mesh) on 16 vCPUs (Intel Xeon).", "r²SCAN+U single point with Berry-phase polarisation, 30 runs (16 atoms, 6×6×6 k-mesh, spin-polarised): 20 s to 2.9 min each on 16 vCPUs, summing to 32 min.", "HSE06 single point (16 atoms, 3×3×3 k-mesh, spin-polarised): 7.9 min on 16 vCPUs (Intel Xeon).", "HSE06 DFPT permittivity and Born charges with their ground state (16 atoms, 3×3×3 k-mesh, further k-points of its own for the field's response, spin-polarised): 44 min on 32 vCPUs (Intel Xeon).", "Together these used 53 vCPU-hours."]}}